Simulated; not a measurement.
{"formula": "SmAuSn", "space_group": "P6_3mc", "property": "electric field gradients and quadrupole couplings", "method": {"name": "r²SCAN", "program": "our DFT code", "known_error": "These runs use's own PAW data, which differ from the ground state's."}, "notes": ["The gradients are for atoms at rest. Vzz is the tensor's principal value of largest size. A coupling is the size of eQVzz/h, for the isotope's tabulated quadrupole moment Q (Stone, IAEA, INDC(NDS)-0833, 2021).", "Spin–orbit coupling is left out, which can move the gradients at and beside Au and Sn. In our tests it moved some heavy elements' by next to nothing, and Bi's in Bi₂Se₃ by over half.", "In our tests on five metals of lanthanides with 4f in the core, each relaxed in both codes, our DFT code's and VASP's gradients at atoms other than the lanthanide and Pt differed by up to a quarter, and small ones and their asymmetries by more.", "Any hyperfine field from the 4f moments of Sm is left out.", "The remaining notes are on the crystal's structure and ground state.", "A real form can lie above another if it is made at high pressure or temperature. DFT can also misrank two forms, as r²SCAN puts rutile above anatase, and hcp Co above bcc.", "Sm is calculated as trivalent, with its 4f electrons held in the core, so their moment and levels are left out. Its PAW file is pslibrary's, regenerated with an added f projector that was set by agreement with VASP.", "The ground state's values with spin–orbit coupling are our DFT code's without it, plus the changes that VASP finds in r²SCAN, since our DFT code can't add it with our PAW files that hold 4f electrons in the core."], "caution": "Some of these results are doubtful; see the notes after them.", "structure": {"cell": {"a": 4.712, "c": 7.588}, "sites": [["Sm", "2a", 0, 0, 0], ["Au", "2b", "1/3", "2/3", 0.1769], ["Sn", "2b", "1/3", "2/3", 0.775]], "relaxed_in": "r²SCAN", "starting_structure": "a calculated one from the Materials Project"}, "values": {"sites": {"Sm": {"Vzz_1e21_V_per_m2": null}, "Au": {"Vzz_1e21_V_per_m2": 5.7, "asymmetry": 0.0, "Vzz_axis": "along c (towards a neighbouring Sn)", "isotope": "197Au", "quadrupole_coupling_size_MHz": 75.4, "highest_NQR_line_MHz": 37.7}, "Sn": {"Vzz_1e21_V_per_m2": 9.21, "asymmetry": 0.0}}}, "ground_state": {"method": "r²SCAN", "program": "our DFT code", "energy_above_hull_meV_per_atom": 34, "magnetic_order_without_4f_moments": "none"}, "notes_on_the_results": {"notes": ["In 10²¹ V/m², Vzz comes out as +0.43 (asymmetry 0.00) at Sm. That isn't given as a value, since the 4f electrons are frozen as a round shell, which leaves out their own gradient.", "By Löwdin's projections in our DFT code, Au's d orbitals hold 9.59 electrons, and dxy + dx²−y² − (dxz + dyz)/2 − dz² is −0.06, with z along the axis of Vzz. These counts move charge from anions to cations, so they compare only between sites with like neighbours, and to about 0.03 electron. A positive imbalance makes Vzz more positive, but uneven p orbitals, which aren't counted, often outweigh it.", "The gradient at Au is less sure than the known error says. Those of linear gold(I) were 11 to 38% too small, and those of square-planar gold(III) up to 1.9 mm/s off, most of all where the measured one is near zero.", "At Sn, a coarser mesh of k-points may change the gradient by up to a quarter, or by 0.04 × 10²¹ V/m² where it is small.", "The remaining notes are on the crystal's structure and ground state.", "The crystal lies 34 meV per atom above another structure of this formula, one from the Materials Project in space group F-43m."]}, "run_times": {"this_property": ["Our DFT code, r²SCAN single point with electric field gradients (6 atoms, 3,179 k-points): 47 s on 4 vCPUs (Intel Xeon).", "Our DFT code, r²SCAN single point with electric field gradients on a coarser k-mesh as a check (6 atoms, 1,764 k-points): 45 s on 4 vCPUs (Intel Xeon).", "Our DFT code, r²SCAN single point (6 atoms, 847 k-points): 25 s on 4 vCPUs (AMD EPYC).", "Together these used 7.8 vCPU-minutes."]}}